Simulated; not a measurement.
{"material": "amorphous SiO₂/largely crystalline HfO₂ with an oxide layer of 75% B and 25% Tm", "family": "dipole layers between amorphous silica and largely crystalline hafnia", "design": {"dopant": "Tm", "codopant": "B", "share": 75}, "added_cations_1e14_per_cm2": {"B": 5.44, "Tm": 1.81}, "method": "Learned potentials made this structure. NEP89 quenched the two films, and PET-MAD relaxed them, and then, with every mass set to 25 u, melted the middle of the stack at 5000 K, held it at 3200 K for 4.5 ps, cooled it to 1400 K in 9 ps and then to 100 K, and relaxed it. r²SCAN in our DFT code at 500 eV (PAW, Γ point, dipole correction) then relaxed it for up to 12 steps, towards 0.12 eV/Å. Atoms tagged 0 stayed where the potentials put them, and those tagged 2 moved as one body. The undoped stacks' and crystalline oxides' values were calculated beforehand in our DFT code, with the same PAW files. A threshold shift is the vacuum step of a blank, which is the same stack with a layer of HfO₂, less this stack's. The learned potential is poor for open 4f shells, so it melted Lu in place of Tm, and only the DFT relaxation tells the two apart. There Tm is trivalent, with its 4f electrons held in the core, so their levels are left out of the gap.", "check_against_measurements": "This method missed its check: for six elements, differences between mean shifts were 0.32 V off, where 0.25 was allowed and predicting no change gives 0.44. That supports a large change's direction, and not its size. The other quantities are unchecked. No measured shift was compared for B. No measured shift was compared for Tm.", "limits": "There is no silicon channel, gate metal or fixed charge, and the layer was put at the interface by hand. The potentials have no explicit long-range electrostatics. PET-MAD's energies favour large dipoles more than r²SCAN's do, so it probably exaggerates differences between layers. The slab's free faces can set its gap. The melt's height is fixed by an assumed volume for each oxide, which the added thickness mostly repeats.", "note": "This is one small glass. Its step scatters from glass to glass by 0.6 to 1.2 V, depending on the layer, so only the mean of many is a prediction. A state's shares are as our DFT code divides it among the atoms, and another division would give other shares.", "caution": "Some of these results are doubtful; see the notes after them.", "zero_of_the_shifts": "The blank only adds HfO₂ to HfO₂, which should shift nothing, yet its vacuum step lies 0.26 ± 0.05 V from that of the stack with no layer, for an unknown cause. So the zero of these shifts is unsure by about that much, and those from the blank were mostly more negative than the measured ones. This layer's mean shift is negative from the blank and positive from the stack with no layer, so the calculation doesn't show which way it moves a threshold.", "threshold_shift_of_all_cells_V": {"mean": -0.228, "standard_error": 0.086, "cells": 127, "mean_from_the_stack_with_no_layer": 0.036}, "r2SCAN": {"vacuum_step_hafnia_less_silica_eV": -1.919, "slab_gap_eV": 4.044, "highest_filled_state_shares": {"Si": 0.04, "O": 0.94, "Hf": 0.0, "B": 0.01, "Tm": 0.01}, "lowest_empty_state_shares": {"Si": 0.0, "O": 0.39, "Hf": 0.61, "B": 0.0, "Tm": 0.0}, "threshold_shift_V": 0.067, "largest_force_left_eV_per_angstrom": 0.087, "dopants": {"B": {"effective_coordination_number": 2.76, "oxygen_bond_angstrom": 1.352, "share_of_its_oxygens_on_Si": 0.19, "share_of_its_oxygens_on_Hf": 0.56}, "Tm": {"effective_coordination_number": 5.29, "oxygen_bond_angstrom": 2.223, "share_of_its_oxygens_on_Si": 0.33, "share_of_its_oxygens_on_Hf": 0.33}}, "Si_O_Si_bridges": 45, "oxygens_on_one_Si": 6, "O_O_bonds": 0}, "structure_from_the_learned_potentials": {"cell_angstrom": [10.5, 10.5, 29.0], "elements": "Si Si Si O O O O O Si O O O O O O O O O Si O Si O O O Si O O O O O Si O Si O O Si Si O Si Si Si O O O Si O O O Si O O Si O Si Si O O O O O O O O Si O O O Si Si O Si Si Hf O O Hf Hf O Hf O O O O O O Hf O Hf O Hf Hf O O Hf Hf O O O O Hf O O Hf O O O O Hf Hf Hf O Hf O O O O O Hf O O O O O Hf O Hf Hf O Hf O O O Hf O Hf O O O O O Hf O O O O O O B O O O O B B O O Tm B B Tm O O O B", "tags": "10100011001001011011010010101011010110001111011001101101000110010101100012212221222112122222121212221112112111221111212111212122111122222121112111111111111111111111", "positions_angstrom": [[4.754, 8.412, 11.545], [5.356, 6.507, 6.105], [5.598, 1.517, 9.422], [4.18, 5.397, 5.944], [1.628, 4.806, 5.872], [1.114, 8.47, 8.039], [2.813, 3.354, 11.748], [5.015, 4.375, 12.6], [8.049, 5.33, 6.317], [6.78, 2.412, 8.77], [9.558, 1.24, 10.576], [6.089, 2.103, 6.253], [2.906, 4.525, 8.168], [0.925, 2.449, 13.395], [0.042, 10.028, 6.24], [8.895, 3.366, 11.921], [4.708, 7.052, 12.394], [6.75, 5.894, 5.512], [3.131, 5.546, 9.386], [8.321, 9.461, 11.673], [1.043, 8.726, 6.447], [5.359, 8.017, 10.083], [2.514, 9.02, 5.888], [9.442, 9.755, 8.573], [0.441, 1.763, 9.853], [4.476, 9.098, 7.791], [3.273, 9.05, 11.457], [7.927, 3.803, 6.825], [1.082, 10.0, 12.887], [8.487, 1.21, 7.022], [9.907, 4.258, 11.025], [1.647, 1.316, 10.914], [0.017, 8.71, 9.197], [0.244, 5.111, 12.149], [3.513, 2.834, 6.231], [2.162, 1.983, 12.394], [8.774, 1.76, 11.912], [0.571, 7.324, 5.786], [4.574, 1.642, 6.604], [4.758, 7.742, 8.625], [4.332, 3.681, 11.292], [0.383, 3.379, 10.056], [6.262, 0.124, 9.937], [2.716, 10.288, 15.795], [0.358, 5.767, 6.225], [4.984, 2.348, 10.671], [0.836, 9.21, 10.456], [5.62, 6.753, 7.688], [9.351, 6.058, 8.751], [2.013, 5.793, 10.518], [8.99, 5.057, 9.959], [4.083, 9.208, 6.21], [4.374, 4.876, 10.182], [1.627, 5.948, 12.068], [9.804, 0.37, 7.444], [9.688, 7.398, 9.564], [4.896, 7.964, 5.486], [0.142, 5.61, 7.846], [4.504, 1.344, 8.209], [7.245, 1.275, 11.975], [2.728, 5.618, 13.29], [0.369, 1.413, 8.149], [4.37, 0.25, 5.786], [4.414, 5.73, 13.264], [9.456, 5.36, 5.49], [9.33, 6.971, 16.203], [3.315, 7.041, 8.791], [1.695, 9.021, 11.81], [6.956, 10.255, 11.399], [8.207, 6.273, 7.637], [3.06, 4.377, 6.545], [7.349, 2.369, 7.234], [6.187, 7.208, 18.139], [9.765, 5.085, 23.458], [6.268, 7.892, 23.513], [8.188, 10.36, 19.334], [1.018, 9.043, 23.082], [9.767, 10.334, 23.459], [8.015, 3.792, 23.087], [0.98, 6.572, 17.793], [1.017, 7.573, 21.692], [1.015, 5.048, 21.5], [2.765, 5.085, 23.454], [3.296, 1.428, 13.422], [0.895, 3.815, 17.28], [2.767, 1.209, 21.984], [0.718, 8.966, 15.409], [8.018, 9.042, 23.087], [6.263, 2.642, 23.514], [6.266, 1.206, 21.989], [1.016, 3.793, 23.082], [8.014, 2.321, 21.7], [7.885, 3.548, 17.458], [2.767, 6.459, 21.984], [7.839, 4.601, 19.318], [4.525, 10.298, 21.501], [6.199, 6.043, 19.896], [2.767, 7.895, 23.509], [4.522, 5.049, 21.502], [4.517, 3.792, 23.084], [2.8, 1.042, 19.923], [2.648, 3.798, 19.308], [1.04, 0.18, 19.321], [8.017, 7.572, 21.698], [9.729, 3.755, 19.208], [0.994, 1.546, 17.782], [8.016, 5.045, 21.504], [9.493, 7.425, 18.221], [2.941, 7.477, 18.147], [3.964, 1.284, 15.35], [4.519, 7.573, 21.696], [9.764, 1.206, 21.986], [2.419, 9.278, 18.837], [4.692, 0.841, 17.645], [2.657, 7.914, 16.156], [7.918, 6.069, 18.05], [8.016, 10.296, 21.504], [6.302, 2.114, 17.581], [6.266, 5.083, 23.461], [10.09, 9.272, 18.803], [8.134, 1.019, 17.661], [9.744, 1.054, 19.906], [1.015, 10.298, 21.5], [9.599, 2.573, 17.33], [9.77, 7.894, 23.51], [4.348, 10.386, 19.298], [4.52, 9.043, 23.084], [1.014, 2.322, 21.693], [0.973, 4.887, 19.225], [5.517, 10.353, 15.036], [7.889, 9.58, 14.756], [9.83, 6.301, 19.844], [6.268, 6.456, 21.988], [4.517, 2.323, 21.694], [9.766, 6.457, 21.986], [6.267, 10.333, 23.463], [2.768, 10.335, 23.452], [6.31, 0.694, 19.741], [2.764, 2.645, 23.508], [5.958, 3.526, 19.094], [4.343, 4.748, 19.458], [2.704, 6.312, 19.847], [9.767, 2.644, 23.511], [4.764, 8.485, 18.753], [10.002, 2.29, 15.379], [2.744, 2.539, 16.378], [4.416, 6.007, 17.886], [6.691, 9.948, 14.873], [1.33, 7.51, 12.412], [6.116, 7.468, 16.205], [5.563, 2.48, 15.869], [5.758, 9.484, 12.204], [6.232, 6.605, 15.177], [1.687, 2.648, 17.146], [9.421, 1.217, 13.342], [7.674, 8.553, 18.627], [9.59, 9.354, 13.377], [2.037, 9.163, 15.762], [8.719, 6.89, 14.935], [0.834, 6.91, 15.373], [7.478, 6.395, 14.632], [9.613, 7.224, 13.964], [5.105, 5.966, 14.694], [10.331, 2.014, 14.091]]}, "structure_after_r2SCAN": {"cell_angstrom": [10.5, 10.5, 29.0], "elements": "Si Si Si O O O O O Si O O O O O O O O O Si O Si O O O Si O O O O O Si O Si O O Si Si O Si Si Si O O O Si O O O Si O O Si O Si Si O O O O O O O O Si O O O Si Si O Si Si Hf O O Hf Hf O Hf O O O O O O Hf O Hf O Hf Hf O O Hf Hf O O O O Hf O O Hf O O O O Hf Hf Hf O Hf O O O O O Hf O O O O O Hf O Hf Hf O Hf O O O Hf O Hf O O O O O Hf O O O O O O B O O O O B B O O Tm B B Tm O O O B", "tags": "10100011001001011011010010101011010110001111011001101101000110010101100012212221222112122222121212221112112111221111212111212122111122222121112111111111111111111111", "positions_angstrom": [[4.718, 8.326, 11.55], [5.356, 6.507, 6.105], [5.59, 1.508, 9.401], [4.18, 5.397, 5.944], [1.628, 4.806, 5.872], [1.114, 8.47, 8.039], [2.706, 3.32, 11.591], [4.9, 4.262, 12.579], [8.049, 5.33, 6.317], [6.78, 2.412, 8.77], [9.414, 1.279, 10.428], [6.089, 2.103, 6.253], [2.906, 4.525, 8.168], [0.821, 2.456, 13.25], [0.042, 10.028, 6.24], [8.776, 3.34, 11.876], [4.638, 6.958, 12.386], [6.75, 5.894, 5.512], [3.103, 5.554, 9.371], [8.253, 9.447, 11.524], [1.043, 8.726, 6.447], [5.346, 7.969, 10.093], [2.514, 9.02, 5.888], [9.442, 9.755, 8.573], [0.339, 1.786, 9.791], [4.476, 9.098, 7.791], [3.234, 8.954, 11.47], [7.927, 3.803, 6.825], [1.049, 9.974, 12.863], [8.487, 1.21, 7.022], [9.792, 4.243, 10.998], [1.521, 1.272, 10.809], [0.017, 8.71, 9.197], [0.146, 5.093, 12.112], [3.513, 2.834, 6.231], [2.04, 1.96, 12.239], [8.641, 1.733, 11.784], [0.571, 7.324, 5.786], [4.574, 1.642, 6.604], [4.758, 7.742, 8.625], [4.253, 3.632, 11.231], [0.295, 3.392, 10.04], [6.184, 0.077, 9.878], [2.387, 10.162, 15.486], [0.358, 5.767, 6.225], [4.943, 2.322, 10.634], [0.822, 9.169, 10.47], [5.62, 6.753, 7.688], [9.351, 6.058, 8.751], [1.92, 5.806, 10.443], [8.91, 5.065, 9.936], [4.083, 9.208, 6.21], [4.323, 4.891, 10.198], [1.531, 5.911, 11.983], [9.804, 0.37, 7.444], [9.701, 7.388, 9.565], [4.896, 7.964, 5.486], [0.142, 5.61, 7.846], [4.504, 1.344, 8.209], [7.127, 1.23, 11.909], [2.599, 5.514, 13.187], [0.369, 1.413, 8.149], [4.37, 0.25, 5.786], [4.266, 5.613, 13.198], [9.456, 5.36, 5.49], [9.028, 6.761, 15.81], [3.315, 7.041, 8.791], [1.663, 8.972, 11.823], [6.87, 10.202, 11.328], [8.207, 6.273, 7.637], [3.06, 4.377, 6.545], [7.349, 2.369, 7.234], [5.804, 7.132, 17.771], [9.348, 4.953, 23.045], [5.851, 7.76, 23.101], [7.8, 10.231, 18.926], [0.602, 8.911, 22.67], [9.35, 10.202, 23.046], [7.599, 3.66, 22.674], [0.62, 6.452, 17.403], [0.6, 7.441, 21.279], [0.598, 4.916, 21.087], [2.349, 4.953, 23.041], [3.181, 1.338, 13.186], [0.56, 3.703, 16.981], [2.35, 1.077, 21.571], [0.359, 8.826, 15.173], [7.602, 8.91, 22.674], [5.847, 2.51, 23.102], [5.849, 1.074, 21.576], [0.599, 3.661, 22.669], [7.597, 2.189, 21.288], [7.524, 3.428, 17.125], [2.351, 6.327, 21.571], [7.46, 4.523, 18.924], [4.108, 10.166, 21.088], [5.805, 5.94, 19.5], [2.351, 7.763, 23.096], [4.105, 4.917, 21.089], [4.1, 3.66, 22.672], [2.384, 0.918, 19.522], [2.28, 3.687, 18.964], [0.64, 0.042, 18.908], [7.6, 7.44, 21.285], [9.352, 3.656, 18.86], [0.632, 1.41, 17.394], [7.599, 4.913, 21.091], [9.109, 7.302, 17.797], [2.565, 7.366, 17.753], [3.689, 1.159, 15.13], [4.102, 7.441, 21.283], [9.348, 1.074, 21.574], [2.032, 9.172, 18.41], [4.302, 0.765, 17.284], [2.334, 7.778, 15.76], [7.513, 5.959, 17.624], [7.599, 10.164, 21.092], [5.954, 2.012, 17.256], [5.849, 4.951, 23.048], [9.687, 9.162, 18.365], [7.763, 0.892, 17.271], [9.346, 0.949, 19.482], [0.598, 10.166, 21.087], [9.239, 2.458, 17.054], [9.353, 7.762, 23.097], [3.937, 10.277, 18.907], [4.104, 8.911, 22.672], [0.598, 2.19, 21.28], [0.61, 4.782, 18.836], [5.335, 10.283, 14.904], [7.707, 9.527, 14.544], [9.404, 6.186, 19.428], [5.851, 6.324, 21.575], [4.1, 2.191, 21.282], [9.349, 6.325, 21.573], [5.85, 10.201, 23.05], [2.351, 10.203, 23.04], [5.916, 0.583, 19.336], [2.348, 2.513, 23.095], [5.579, 3.434, 18.74], [3.964, 4.643, 19.046], [2.312, 6.202, 19.445], [9.35, 2.512, 23.099], [4.369, 8.392, 18.373], [9.75, 2.326, 15.118], [2.398, 2.445, 16.041], [4.05, 5.927, 17.486], [6.504, 9.87, 14.703], [1.249, 7.458, 12.44], [5.916, 7.522, 15.861], [5.216, 2.458, 15.579], [5.712, 9.422, 12.186], [5.995, 6.552, 14.929], [1.327, 2.53, 16.792], [9.371, 1.136, 13.14], [7.305, 8.408, 18.316], [9.497, 9.329, 13.252], [1.7, 9.044, 15.439], [8.421, 6.772, 14.545], [0.551, 6.731, 14.966], [7.17, 6.307, 14.269], [9.315, 7.147, 13.599], [4.868, 5.812, 14.664], [10.199, 2.006, 13.886]]}, "notes_on_the_results": {"known_limit": "Where our DFT code holds a lanthanide's 4f shell in the core, it uses pslibrary's PAW files with an added f projector. That projector was set by agreement with VASP, so a repeat in VASP isn't wholly independent. "}, "run_times": ["melt and quench of 2 cells with the learned potential PET-MAD, 64 runs (164 atoms): 2,099 to 4,952 s each on 4 vCPUs (AMD EPYC, Intel Xeon).", "r²SCAN relaxation in our DFT code, 128 runs (164 atoms): 104 to 811 s each on 16 vCPUs (AMD EPYC, Intel Xeon).", "HSE06 single point in our DFT code, 4 runs (164 atoms): 453 to 1,046 s each on 16 vCPUs (AMD EPYC, Intel Xeon)."]}